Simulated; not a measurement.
{"formula": "MnTe6O13", "space_group": "R-3", "property": "lattice thermal conductivity", "of": {"temperature_K": 300}, "method": {"name": "the phonons' Boltzmann equation with three-phonon, four-phonon and isotope scattering but none by spins, and wave-like tunnelling between branches, on forces from r²SCAN+U", "program": "The DFT code, phono3py 4.13 and FourPhonon 1.3, with our own scripts for the force constants", "known_error": "In our test of r²SCAN near 300 K on 44 crystals that are bonded in three dimensions, it lay typically 13% above single crystals' measured values and 50% above polycrystals', and one in ten was off by a factor of 2. None of those was a metal or a magnet, or held hydrogen."}, "notes": ["The conductivity is a mean over directions, for the perfect lattice as it is at 0 K, whether or not that survives to this temperature.", "The force constants were fitted to the forces in 48 randomly displaced supercells, with Born charges found by perturbation theory with PBEsol+U, on the crystal as relaxed in that, with a U of 3.9 eV on Mn.", "The forces are those of the antiferromagnetic state that was calculated, at 0 K. Heat that the spins carry is left out, and so is their scattering of phonons. That scattering would lower the lattice's part, above all where the spins are disordered. In our test at 300 K, MnF₂, MnO and MnTe, and NiO and Fe₂O₃ with a U, came out at 0.7 to 1.4 times their measured conductivities, but Cr₂O₃ at 3.4 times.", "The strongest bonds set the cubic forces' share, which says little of a loosely held atom.", "The carriers' medians are weighted by the heat that each mode carries, and that of the free path needn't be the product of the other two. These medians follow whichever modes still carry the heat, so more scattering can raise them.", "Branches are counted from the lowest at each wavevector.", "The phonons' mesh has 225 wavevectors, and a listed mode's share of the heat is that of all its equivalent wavevectors together. The modes nearest Γ also stand for the longer waves that the mesh misses, so their shares, and those of the lowest frequencies, depend on the mesh.", "Tunnelling between branches is in the conductivity, and is left out of the shares of the heat and of the medians.", "An element's sites are numbered in the order in which the structure lists them.", "The heat capacity and the diffusivity too are the vibrations' alone.", "Wavevectors q are in the reciprocal axes of the conventional cell.", "The values leave out spin–orbit coupling.", "The remaining notes are on the crystal's structure and ground state.", "In our tests on oxides of divalent Mn or Ni, the gap in r²SCAN with a U was mostly too narrow, by up to 1.8 eV.", "r²SCAN+U can choose the wrong magnetic order, or give one to a crystal that really has none."], "structure": {"cell": {"a": 10.28, "c": 19.419}, "sites": [["Mn", "6c", 0, 0, 0.2435], ["Te", "18f", 0.0604, 0.231, 0.9083], ["Te", "18f", 0.0839, 0.2372, 0.4032], ["O", "6c", 0, 0, 0.4098], ["O", "18f", -0.0006, 0.7481, 0.4461], ["O", "18f", 0.0492, 0.1962, 0.8141], ["O", "18f", 0.0537, 0.1816, 0.0711], ["O", "18f", 0.0884, 0.8819, 0.3077]], "relaxed_in": "r²SCAN+U (U = 1.7 eV on Mn)", "starting_structure": "a measured one from the Crystallography Open Database"}, "values": {"conductivity_W_per_m_K": 1.4, "conductivity_by_axis_W_per_m_K": {"a": 1.5, "b": 1.5, "c": 1.2}, "isotopically_pure_conductivity_W_per_m_K": 1.4, "conductivity_in_100_nm_grains_W_per_m_K": 1.2, "conductivity_by_axis_within_one_100_nm_grain_W_per_m_K": {"a": 1.3, "b": 1.3, "c": 0.98}, "frequency_below_which_heat_is_carried_in_100_nm_grains_cm-1": {"50%": 33, "90%": 225}, "percent_of_heat_by_the_lowest_three_branches_in_100_nm_grains": 71, "lattice_thermal_diffusivity_mm2_per_s": 0.64, "isochoric_heat_capacity_MJ_per_m3_K": 2.23, "heat_carriers": {"median_free_path_nm": 27, "median_speed_km_per_s": 2.2, "median_lifetime_ps": 11, "percent_of_heat_capacity_that_carries_half_the_heat": 0.34}, "frequency_below_which_heat_is_carried_cm-1": {"50%": 32, "90%": 166}, "percent_of_heat_by_frequency_cm-1": {"0 to 50": 78, "50 to 100": 8, "100 to 150": 3, "150 to 200": 2, "200 to 250": 1, "250 to 300": 1, "300 to 350": 2, "over 350": 4}, "percent_of_heat_by_branch": {"1": 22, "2": 31, "3": 25, "4": 1, "5": 1, "6": 1, "7 to 120": 19}, "modes_that_carry_the_most_heat": [{"branch": 2, "at": "q = (1/5, 0, 0)", "equivalent_wavevectors": 6, "frequency_cm-1": 20, "speed_km_per_s": 2.5, "lifetime_ps": 34, "percent_of_heat": 8.2}, {"branch": 3, "at": "q = (1/5, 0, 0)", "equivalent_wavevectors": 6, "frequency_cm-1": 29, "speed_km_per_s": 3.5, "lifetime_ps": 17, "percent_of_heat": 7.9}, {"branch": 3, "at": "q = (0, 0, 1/3)", "equivalent_wavevectors": 2, "frequency_cm-1": 22, "speed_km_per_s": 3.8, "lifetime_ps": 29, "percent_of_heat": 4.0}, {"branch": 3, "at": "q = (0, 1/5, 1/3)", "equivalent_wavevectors": 6, "frequency_cm-1": 33, "speed_km_per_s": 3.4, "lifetime_ps": 12, "percent_of_heat": 4.0}, {"branch": 1, "at": "q = (1/5, 0, 1/3)", "equivalent_wavevectors": 6, "frequency_cm-1": 21, "speed_km_per_s": 2.3, "lifetime_ps": 23, "percent_of_heat": 3.8}, {"branch": 2, "at": "q = (1/5, 0, 1/3)", "equivalent_wavevectors": 6, "frequency_cm-1": 23, "speed_km_per_s": 2.4, "lifetime_ps": 19, "percent_of_heat": 3.4}, {"branch": 2, "at": "q = (0, 1/5, 1/3)", "equivalent_wavevectors": 6, "frequency_cm-1": 23, "speed_km_per_s": 2.4, "lifetime_ps": 18, "percent_of_heat": 3.3}, {"branch": 1, "at": "q = (1/5, 0, 0)", "equivalent_wavevectors": 6, "frequency_cm-1": 14, "speed_km_per_s": 1.8, "lifetime_ps": 26, "percent_of_heat": 3.2}], "heat_capacity_weighted_anharmonic_linewidth_percent_of_frequency": 3.9, "cubic_forces_at_classical_thermal_displacements_percent_of_harmonic": 15, "four_phonon_percent_of_heat_carrying_phonons_scattering": 12, "tunnelling_percent_of_conductivity": 33}, "ground_state": {"method": "r²SCAN+U", "program": "dft", "energy_above_hull_meV_per_atom": 0, "magnetic_order": "antiferromagnetic"}, "notes_on_the_results": {"notes": ["The conductivity would be 10% higher without four-phonon scattering, and unchanged in the relaxation-time approximation.", "Our own correction for the longest sound waves, which phono3py's mesh samples poorly, gives 12% of the conductivity.", "The grains' walls are taken to scatter every phonon. The conductivity in grains includes 0.48 W/(m K) of tunnelling, which was calculated again with the walls' scattering added to the modes' widths. The values by axis within one grain include tunnelling.", "Tunnelling isn't calculated again for the mean values without four-phonon scattering and with one isotope of each element, but is held at 0.48 W/(m K).", "By the fitted force constants, the lowest optical mode at Γ is 53 cm⁻¹, moving the atoms mostly perpendicular to c, with 85% of its kinetic energy on Te (45% on Te1 and 41% on Te2) and 14% on O; and the lowest mode of the waves that double the cell, at q = (1/2, 0, 1/2), is 40 cm⁻¹, with 81% of its kinetic energy on Te (47% on Te2 and 34% on Te1) and 17% on O. Under 40 cm⁻¹ the fit can be off by tens of cm⁻¹, and can hide a weak instability. A mode can be low because its atoms are heavy, so these shares needn't show which atom is held most loosely.", "A separate calculation of its harmonic spectrum, by frozen waves, found no imaginary mode at its own wavevectors."]}, "run_times": {"this_property": ["Drawing of randomly displaced supercells: 6 s on 4 vCPUs (AMD EPYC).", "r²SCAN+U single point, 52 runs (spin-polarised): from 24 s (120 atoms, 2 k-points) to 2.6 min (200 atoms, 4 k-points) on 16 vCPUs (AMD EPYC), summing to 51 min.", "PBEsol+U single point, 2 runs (40 atoms, spin-polarised): 18 s (3×3×3 k-mesh) and 33 s (81 k-points) on 16 vCPUs (AMD EPYC).", "PBEsol+U relaxation (40 atoms, 3×3×3 k-mesh, spin-polarised, 8 steps): 37 s on 16 vCPUs (AMD EPYC).", "PBEsol+U single point with band energies, 3 runs (40 atoms, 81 k-points, spin-polarised): from 82 s (bands at 36 k-points) to 2.3 min (bands at 57 k-points) on 16 vCPUs (AMD EPYC), summing to 5.2 min.", "PBEsol+U DFPT permittivity and Born charges with their ground state (40 atoms, 3×3×3 k-mesh, further k-points of its own for the field's response, spin-polarised): 2.3 min on 16 vCPUs (AMD EPYC).", "phono3py and FourPhonon, phonon Boltzmann transport with three-phonon scattering and randomly sampled four-phonon processes, after a fit of force constants to given forces (40 atoms, 225 three-phonon q-points): 15 min on 16 vCPUs (Intel Xeon).", "Together these used 20 vCPU-hours."]}}